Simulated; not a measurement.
{"formula": "HgZnS2", "space_group": "Pna2_1", "property": "lattice thermal conductivity", "of": {"temperature_K": 300}, "method": {"name": "the phonons' Boltzmann equation with three-phonon, four-phonon and isotope scattering, and wave-like tunnelling between branches, on forces from r²SCAN", "program": "The DFT code, phono3py 4.13 and FourPhonon 1.3, with our own scripts for the force constants", "known_error": "In our test of r²SCAN near 300 K on 44 crystals that are bonded in three dimensions, it lay typically 13% above single crystals' measured values and 50% above polycrystals', and one in ten was off by a factor of 2."}, "notes": ["Hg and Zn are ordered here on sites with like surroundings, over which a real sample may mix them at random. The conductivity is the ordered model's. Scattering by disorder is left out, so the disordered alloy's may be several times lower, above all where it mixes unlike masses.", "The conductivity is a mean over directions, for the perfect lattice as it is at 0 K, whether or not that survives to this temperature.", "The force constants were fitted to the forces in 86 randomly displaced supercells, with Born charges found by perturbation theory with r²SCAN.", "The strongest bonds set the cubic forces' share, which says little of a loosely held atom.", "The carriers' medians are weighted by the heat that each mode carries, and that of the free path needn't be the product of the other two. These medians follow whichever modes still carry the heat, so more scattering can raise them.", "Branches are counted from the lowest at each wavevector.", "The phonons' mesh has 441 wavevectors, and a listed mode's share of the heat is that of all its equivalent wavevectors together. The modes nearest Γ also stand for the longer waves that the mesh misses, so their shares, and those of the lowest frequencies, depend on the mesh. The four-phonon rates are sampled at random, so the lifetime and share of a mode that is scattered mostly that way can be far off.", "Tunnelling between branches is in the conductivity, and is left out of the shares of the heat and of the medians.", "Wavevectors q are in the reciprocal axes of the conventional cell.", "The values leave out spin–orbit coupling."], "caution": "Some of these results are doubtful; see the notes after them.", "structure": {"cell": {"a": 6.876, "b": 8.001, "c": 6.549}, "sites": [["Hg", "4a", 0.0878, 0.1244, 0], ["Zn", "4a", 0.0781, 0.6258, 0.0032], ["S", "4a", 0.0664, 0.6099, 0.6467], ["S", "4a", 0.0975, 0.1397, 0.6096]], "relaxed_in": "r²SCAN", "starting_structure": "a calculated one from the Alexandria database"}, "values": {"conductivity_W_per_m_K": 1.2, "conductivity_by_axis_W_per_m_K": {"a": 1.2, "b": 1.3, "c": 1.2}, "isotopically_pure_conductivity_W_per_m_K": 1.2, "conductivity_in_100_nm_grains_W_per_m_K": 0.84, "conductivity_by_axis_within_one_100_nm_grain_W_per_m_K": {"a": 0.81, "b": 0.86, "c": 0.85}, "frequency_below_which_heat_is_carried_in_100_nm_grains_cm-1": {"50%": 44, "90%": 121}, "percent_of_heat_by_the_lowest_three_branches_in_100_nm_grains": 40, "lattice_thermal_diffusivity_mm2_per_s": 0.71, "isochoric_heat_capacity_MJ_per_m3_K": 1.7, "heat_carriers": {"median_free_path_nm": 29, "median_speed_km_per_s": 1.6, "median_lifetime_ps": 20, "percent_of_heat_capacity_that_carries_half_the_heat": 0.46}, "frequency_below_which_heat_is_carried_cm-1": {"50%": 26, "90%": 115}, "percent_of_heat_by_frequency_cm-1": {"0 to 20": 35, "20 to 40": 28, "40 to 60": 8, "60 to 80": 1, "80 to 100": 7, "100 to 120": 13, "120 to 140": 5, "over 140": 3}, "percent_of_heat_by_branch": {"1": 25, "2": 22, "3": 10, "4": 1, "5": 4, "6": 1, "7 to 48": 38}, "modes_that_carry_the_most_heat": [{"branch": 3, "at": "q = (0, 1/7, 0)", "equivalent_wavevectors": 2, "frequency_cm-1": 24, "speed_km_per_s": 3.7, "lifetime_ps": 42, "percent_of_heat": 4.8}, {"branch": 1, "at": "q = (1/7, 0, 0)", "equivalent_wavevectors": 2, "frequency_cm-1": 13, "speed_km_per_s": 1.7, "lifetime_ps": 120, "percent_of_heat": 3.5}, {"branch": 3, "at": "q = (1/7, 0, 0)", "equivalent_wavevectors": 2, "frequency_cm-1": 26, "speed_km_per_s": 3.0, "lifetime_ps": 34, "percent_of_heat": 3.2}, {"branch": 1, "at": "q = (1/7, 0, 1/9)", "equivalent_wavevectors": 4, "frequency_cm-1": 16, "speed_km_per_s": 1.6, "lifetime_ps": 83, "percent_of_heat": 3.2}, {"branch": 2, "at": "q = (0, 1/7, 0)", "equivalent_wavevectors": 2, "frequency_cm-1": 11, "speed_km_per_s": 1.8, "lifetime_ps": 120, "percent_of_heat": 3.1}, {"branch": 1, "at": "q = (0, 1/7, 1/9)", "equivalent_wavevectors": 4, "frequency_cm-1": 14, "speed_km_per_s": 1.7, "lifetime_ps": 75, "percent_of_heat": 2.9}, {"branch": 1, "at": "q = (1/7, 1/7, 0)", "equivalent_wavevectors": 4, "frequency_cm-1": 16, "speed_km_per_s": 1.6, "lifetime_ps": 64, "percent_of_heat": 2.6}, {"branch": 2, "at": "q = (1/7, 0, 0)", "equivalent_wavevectors": 2, "frequency_cm-1": 13, "speed_km_per_s": 1.6, "lifetime_ps": 94, "percent_of_heat": 2.6}], "heat_capacity_weighted_anharmonic_linewidth_percent_of_frequency": 2.9, "cubic_forces_at_classical_thermal_displacements_percent_of_harmonic": 24, "four_phonon_percent_of_heat_carrying_phonons_scattering": 26, "tunnelling_percent_of_conductivity": 9}, "ground_state": {"method": "r²SCAN", "program": "dft", "energy_above_hull_meV_per_atom": 22, "magnetic_order": "none"}, "notes_on_the_results": {"notes": ["The conductivity would be 52% higher without four-phonon scattering, and unchanged in the relaxation-time approximation. The rise without four-phonon scattering is more than those collisions' share suggests, partly since it rests on modes with little other scattering, which are sampled coarsely.", "Our own correction for the longest sound waves, which phono3py's mesh samples poorly, gives 16% of the conductivity.", "The grains' walls are taken to scatter every phonon. The conductivity in grains includes 0.11 W/(m K) of tunnelling, which was calculated again with the walls' scattering added to the modes' widths. The values by axis within one grain include tunnelling.", "Tunnelling isn't calculated again for the mean values without four-phonon scattering and with one isotope of each element, but is held at 0.11 W/(m K).", "By the fitted force constants, the lowest optical mode at Γ is 30 cm⁻¹, moving the atoms mostly along a, with 91% of its kinetic energy on Hg; and the lowest mode of the waves that double the cell, at q = (1/2, 0, 0), is 27 cm⁻¹, with 85% of its kinetic energy on Hg. Under 40 cm⁻¹ the fit can be off by tens of cm⁻¹, and can hide a weak instability. A mode can be low because its atoms are heavy, so these shares needn't show which atom is held most loosely.", "A separate calculation of its harmonic spectrum, by frozen waves, found no imaginary mode at its own wavevectors.", "The remaining notes are on the crystal's structure and ground state.", "Without spin–orbit coupling, a narrow gap in r²SCAN of a compound of Sb, Te, Hg or Tl can be too wide as well as too narrow."]}, "run_times": {"this_property": ["Drawing of randomly displaced supercells: 2 s on 4 vCPUs (AMD EPYC).", "r²SCAN single point, 90 runs: from 9 s (48 atoms, 2×2×2 k-mesh) to 56 s (80 atoms, 12 k-points) on 16 vCPUs (Intel Xeon), summing to 39 min.", "r²SCAN DFPT permittivity and Born charges with their ground state (16 atoms, 72 k-points, 294-point k-mesh for the density and further k-points of its own for the field's response): 3.5 min on 16 vCPUs (Intel Xeon).", "phono3py and FourPhonon, phonon Boltzmann transport with three-phonon scattering and randomly sampled four-phonon processes, after a fit of force constants to given forces (16 atoms, 441 three-phonon q-points): 2.7 min on 16 vCPUs (AMD EPYC).", "Together these used 12 vCPU-hours."]}}